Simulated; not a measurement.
{"series": "Ti(CH3)Cl2* + AlH3Cl* → TiH(CH3)Cl2* + AlH2Cl*, on the clean faces of conductors", "what_changes": "the face", "about": "These values are gathered from the members' own records, and the series may have further members that aren't given here. A pair of members is compared in the methods that have both. The methods disagree on it if two put it in opposite orders, each by more than any stated margin, and it's otherwise too close to tell if one is within that margin. Signs are counted likewise. A percentage is null where the mean size is within the margin. Agreement between methods doesn't show that they're right.", "quantities": [{"quantity": "the reaction's energy, in eV", "methods_and_checks": ["Plane-wave PAW DFT. rev-vdW-DF2 made the structures and vibrations, from starts that learned potentials proposed, and r²SCAN+rVV10, optB88-vdW and RPBE are single points on those structures. optB88-vdW is close kin to rev-vdW-DF2, so their agreement shows little, and RPBE has no dispersion, so it binds large fragments too weakly. A star marks what is adsorbed. Each fragment is alone in its cell on a clean face, where a film that grows is crowded and rough. Energies are electronic, with no zero-point energy unless they say so. Against 9 binding energies of H, O and small molecules on Ru, Rh and Ir, derived from measurements, the mean absolute error was 0.33 eV (29% of the mean size) in rev-vdW-DF2, 0.49 (43%) in r²SCAN+rVV10, 0.33 (29%) in optB88-vdW and 0.29 (25%) in RPBE. In rev-vdW-DF2, all of them were too strong. RPBE's error is mostly that of NH₃ and two alkanes, which it binds too weakly or not at all. In rev-vdW-DF2, 7 differences between them of over 0.2 eV (0.61 on average) were 25% off, and 100% had the right sign. So rev-vdW-DF2 missed our pass mark (0.2 eV and 25%, with differences under 50% off and 85% right in sign). Trends between faces are barely tested. No measured case had a halogen, a precursor or a large ligand, or was on Mo or a compound. In all 26 whole reactions that were checked against tabulated enthalpies (of metal halides, carbonyls and RuO₄), all four methods put the way from the gaseous precursor to the film too far uphill, by a mean 1.6 to 1.9 eV a molecule (47% to 57% of the mean size). Their spread doesn't show this error, and how it's shared among the steps is unknown."], "members": [{"member": "Al₃Ti(110)", "note": "Ti(CH3)Cl2* has a moment in r²SCAN+rVV10 that differs from rev-vdW-DF2's by over 2 μB, so that energy may include the slab's own magnetism.", "rev-vdW-DF2": -0.51, "r²SCAN+rVV10": -0.41, "optB88-vdW": -0.53, "RPBE": -0.53}, {"member": "γ-TiAl(110)", "note": "Ti(CH3)Cl2* has a moment, but r²SCAN+rVV10 would make the whole slab a magnet. So that method ran without spin, and its energy includes rev-vdW-DF2's change with spin, of -0.01 eV. Ti(CH3)Cl2* has a moment in RPBE that differs from rev-vdW-DF2's by over 2 μB, so that energy may include the slab's own magnetism. AlH3Cl* is 0.11 eV higher in rev-vdW-DF2 in the lowest pose found with no bond past the usual limit. AlH2Cl* is 0.14 eV higher in rev-vdW-DF2 in the lowest pose found with no bond past the usual limit.", "rev-vdW-DF2": -0.3, "r²SCAN+rVV10": -0.34, "optB88-vdW": -0.28, "RPBE": -0.21}], "agreement": {"margin": 0.05, "all methods but RPBE": {"on_each_member's_sign": {"agree": 2, "disagree": 0}, "on_each_pair's_order": {"agree": 1, "disagree": 0}}, "all methods": {"on_each_member's_sign": {"agree": 2, "disagree": 0}, "on_each_pair's_order": {"agree": 1, "disagree": 0}}, "r²SCAN+rVV10 against rev-vdW-DF2": {"on_each_member's_sign": {"agree": 2, "disagree": 0}, "on_each_pair's_order": {"agree": 1, "disagree": 0}, "mean_difference": 0.03, "mean_absolute_difference_as_percent_of_the_mean_size": 17.3, "mean_absolute_difference_in_changes_between_members_as_percent_of_their_mean_size": 66.7}, "optB88-vdW against rev-vdW-DF2": {"on_each_member's_sign": {"agree": 2, "disagree": 0}, "on_each_pair's_order": {"agree": 1, "disagree": 0}, "mean_difference": 0.0, "mean_absolute_difference_as_percent_of_the_mean_size": 4.9, "mean_absolute_difference_in_changes_between_members_as_percent_of_their_mean_size": 19.0}, "RPBE against rev-vdW-DF2": {"on_each_member's_sign": {"agree": 2, "disagree": 0}, "on_each_pair's_order": {"agree": 1, "disagree": 0}, "mean_difference": 0.035, "mean_absolute_difference_as_percent_of_the_mean_size": 13.6, "mean_absolute_difference_in_changes_between_members_as_percent_of_their_mean_size": 52.4}}}, {"quantity": "the barrier, as the rise from the reactants to the highest of them, the top and the products, in eV", "methods_and_checks": ["Plane-wave PAW DFT. rev-vdW-DF2 made the structures and vibrations, from starts that learned potentials proposed, and r²SCAN+rVV10, optB88-vdW and RPBE are single points on those structures. optB88-vdW is close kin to rev-vdW-DF2, so their agreement shows little, and RPBE has no dispersion, so it binds large fragments too weakly. A star marks what is adsorbed. Each fragment is alone in its cell on a clean face, where a film that grows is crowded and rough. Energies are electronic, with no zero-point energy unless they say so. Against 15 barriers of small molecules on Ru, Rh, Ir and NiAl, derived from measurements (three are those of functionals that match molecular beams, one of them RPBE), the mean absolute error was 0.41 eV (46% of the mean size) in rev-vdW-DF2, 0.50 (55%) in r²SCAN+rVV10, 0.35 (39%) in optB88-vdW and 0.16 (18%) in RPBE. On average rev-vdW-DF2 put the 7 from the gas 0.56 eV (77%) too low, the 5 splittings on the surface 0.29 eV (31%) too low and the 3 recombinations 0.28 eV (22%) too high. In rev-vdW-DF2, 29 differences between them of over 0.2 eV (0.87 on average) were 58% off, and 86% had the right sign. So rev-vdW-DF2 missed our pass mark (0.2 eV and 25%, with differences under 50% off and 85% right in sign). RPBE met it. Trends between faces are barely tested. No measured case had a halogen, a precursor or a large ligand, or was on Mo or a silicide. In all 26 whole reactions that were checked against tabulated enthalpies (of metal halides, carbonyls and RuO₄), all four methods put the way from the gaseous precursor to the film too far uphill, by a mean 1.6 to 1.9 eV a molecule (47% to 57% of the mean size). Their spread doesn't show this error, and how it's shared among the steps is unknown."], "members": [{"member": "Al₃Ti(110)", "note": "Ti(CH3)Cl2* has a moment in r²SCAN+rVV10 that differs from rev-vdW-DF2's by over 2 μB, so that energy may include the slab's own magnetism.", "rev-vdW-DF2": 0.28, "r²SCAN+rVV10": 0.46, "optB88-vdW": 0.27, "RPBE": 0.33}, {"member": "γ-TiAl(110)", "note": "On the lowest proposed path DFT found no saddle, and its start relaxed straight to the products. Ti(CH3)Cl2* has a moment, but r²SCAN+rVV10 would make the whole slab a magnet. So that method ran without spin, and its energy includes rev-vdW-DF2's change with spin, of -0.01 eV. Ti(CH3)Cl2* has a moment in RPBE that differs from rev-vdW-DF2's by over 2 μB, so that energy may include the slab's own magnetism. AlH3Cl* is 0.11 eV higher in rev-vdW-DF2 in the lowest pose found with no bond past the usual limit. AlH2Cl* is 0.14 eV higher in rev-vdW-DF2 in the lowest pose found with no bond past the usual limit.", "rev-vdW-DF2": 0.03, "r²SCAN+rVV10": 0.0, "optB88-vdW": 0.11, "RPBE": 0.25}], "agreement": {"margin": 0.05, "all methods but RPBE": {"on_each_member's_sign": {"agree": 1, "disagree": 0, "too_close_to_tell": 1}, "on_each_pair's_order": {"agree": 1, "disagree": 0}}, "all methods": {"on_each_member's_sign": {"agree": 1, "disagree": 0, "too_close_to_tell": 1}, "on_each_pair's_order": {"agree": 1, "disagree": 0}}, "r²SCAN+rVV10 against rev-vdW-DF2": {"on_each_member's_sign": {"agree": 1, "disagree": 0, "too_close_to_tell": 1}, "on_each_pair's_order": {"agree": 1, "disagree": 0}, "mean_difference": 0.075, "mean_absolute_difference_as_percent_of_the_mean_size": 67.7, "mean_absolute_difference_in_changes_between_members_as_percent_of_their_mean_size": 84.0}, "optB88-vdW against rev-vdW-DF2": {"on_each_member's_sign": {"agree": 1, "disagree": 0, "too_close_to_tell": 1}, "on_each_pair's_order": {"agree": 1, "disagree": 0}, "mean_difference": 0.035, "mean_absolute_difference_as_percent_of_the_mean_size": 29.0, "mean_absolute_difference_in_changes_between_members_as_percent_of_their_mean_size": 36.0}, "RPBE against rev-vdW-DF2": {"on_each_member's_sign": {"agree": 1, "disagree": 0, "too_close_to_tell": 1}, "on_each_pair's_order": {"agree": 1, "disagree": 0}, "mean_difference": 0.135, "mean_absolute_difference_as_percent_of_the_mean_size": 87.1, "mean_absolute_difference_in_changes_between_members_as_percent_of_their_mean_size": 68.0}}}]}